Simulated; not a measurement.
{"subject": "Diffusion of one W adatom on W(110) with Si in a quarter of its top layer", "series": ["Adatoms on W(110) with Si in a quarter of its top layer, in which the adatom changes", "W adatoms on W(110), with a solute in a quarter of its top layer, in which the solute changes"], "substrate": "The cell has W₆₀Si₄ and one adatom, in 10.95 × 10.95 Å at 109°, and is 22.2 Å high. It was cut from the bcc crystal (a = 3.162 Å in r²SCAN+rVV10), with close-packed rows along x, and its lowest 32 atoms are held. The added element's arrangement is a chosen model, p(2×2), and wasn't compared with others, such as mixed, clustered or misfitted ones. The clean slab was relaxed in each semilocal method, also from one random shake, which found nothing lower by over 0.02 eV. No other reconstruction was tried, whatever the real face does.", "method": {"r²SCAN+rVV10": "Plane-wave PAW in the DFT code, with a cutoff of 450 eV (the middle of a smooth one), 3 × 3 k-points centred on Γ, Gaussian smearing of 0.15 eV extrapolated to zero, and a dipole correction. Spin is collinear, with a free moment. Each site and saddle is converged to 0.03 eV/Å on DFT's own forces, and each saddle's DFT curvature along its path is negative or nearly zero, unless a doubt says otherwise. Forces had an SCF tolerance of 1e-6 eV an atom, which is looser than the default. Each energy had the default, and the program's search for lower electronic states.", "PBEsol": "Converged in the same way at its own lattice constant (-0.2%), with a cutoff of 420 eV. Its points began at r²SCAN+rVV10's, and it had no search of its own for other sites or paths.", "RPBE": "Converged in the same way at its own lattice constant (+1.1%), with a cutoff of 420 eV. Its points began at r²SCAN+rVV10's, and it had no search of its own for other sites or paths.", "search": "The learned potential PET-MAD-S v1.6.0 and then PET-OMat-S v1.0.0, corrected to this case's 27 r²SCAN+rVV10 points, proposed the structures. From 14 unlike places it found 2 sites and traced 5 paths between sites, and 2 exchanges with one surface atom, of which DFT followed the lowest if it came within about 0.6 eV of the hops. Every energy here is DFT's, but which sites a saddle joins, and the stability of each point in other directions, rest on that corrected potential.", "left_out": "The energies have no zero-point or thermal part, and no spin–orbit coupling. The cell is neutral, and the surface has no defects but those named."}, "known_errors": ["No measurement on a strained, capped, alloyed or partly covered metal was compared. Against 87 measured barriers on flat faces, mostly of metals, r²SCAN+rVV10's median error is 26% (0.08 eV), more often too high than too low, which misses our mark of 20%. Between cases that share an adatom or a substrate and differ by over 0.1 eV, it has the right order in 169 of 186 pairs, with a mean error of 47% of the mean difference. The measurements have errors too, and those of different laboratories sometimes differ severalfold. On the 67 that all three have, the median errors are 25% in r²SCAN+rVV10, 26% in PBEsol and 19% in RPBE.", "Against 26 measured adsorption energies of metal atoms, nearly all on metals, r²SCAN+rVV10's median error is 26% (0.53 eV; always guessing the measured median gives 15%), and it binds too strongly in 21. That misses our mark of 10%.", "A harder search from other starts, begun on another potential, was made for 24 random cases of this sort. It changed none of 31 barriers by over 0.03 eV, and 2 more had a value in only one of the searches. Rearranged structures are only met by chance, and it met one over 0.1 eV below the usual search's lowest in 1 of those cases. In one its lowest site was 1.6 eV (20%) higher.", "In 15 random cases on flat metals, two more layers with a finer k-mesh and more vacuum changed barriers by a mean of 0.01 eV (2% of their mean size) and at most 0.03 eV, and adsorption energies by a mean of 0.04 eV (1% or less of their mean size) and at most 0.14 eV. In 1 case the larger cell gave no barrier. In one more the two cells' lowest sites were unlike structures, 2.8 eV apart.", "In 11 random cases on flat metals, a wider cell changed barriers by a mean of 0.01 eV (3% of their mean size) and at most 0.07 eV, and adsorption energies by a mean of 0.04 eV (1% of their mean size) and at most 0.11 eV. In one more the two cells' lowest sites were unlike structures, 1.1 eV apart."], "meanings": "An adsorption energy is from the clean slab and the free atom, and is negative where the atom binds. A barrier for hopping is the highest saddle on the lowest route that was found from the adatom's lowest site to a copy of it, less that site's energy. A structure counts as rearranged, and not as a site, if an atom of the slab has left its place, or if the adatom lies over 2 Å below where it would touch the slab from above (by covalent radii). In an exchange the adatom takes a surface atom's place, and that atom becomes the adatom. Its barrier also counts from the lowest site.", "energies_eV": {"barrier for hopping, in the easiest direction": {"r²SCAN+rVV10": 1.438, "PBEsol": 1.381, "RPBE": 1.309}, "barrier for exchange with a surface atom": {"r²SCAN+rVV10": 0.566, "PBEsol": 0.586, "RPBE": 0.502}, "adsorption energy": {"r²SCAN+rVV10": -6.481, "PBEsol": -7.311, "RPBE": -6.069}, "energy after an exchange, from the adatom's lowest site": {"r²SCAN+rVV10": -1.98}}, "agreement_between_methods": ["The barrier for hopping spans 0.129 eV among these 3 methods, or 9% of their mean size.", "The adsorption energy spans 1.242 eV among these 3 methods, or 19% of their mean size.", "Of the easiest hop and exchange, exchange is lower in r²SCAN+rVV10, PBEsol and RPBE.", "They agree on the sign of each energy that more than one of them gives."], "rates_per_second": {"about": "At 25, 100, 250 and 400 °C, for crossing one copy of that saddle from the site that its barrier counts from, by transition-state theory with no tunnelling or recrossing. Every method takes r²SCAN+rVV10's prefactors, which treat the adatom alone, on a held slab, as a quantum harmonic oscillator. The prefactors haven't been checked against measurements, and an error of 0.1 eV in a barrier changes a rate 49-fold at 25 °C and 5.6-fold at 400 °C.", "hopping, in the easiest direction": {"prefactor": "3.5e12, 3.5e12, 3.5e12, 3.5e12 (from vibrations of 3.1, 4.1 and 4.9 THz at the site, and 3.3 and 5.5 THz across the saddle)", "r²SCAN+rVV10": "1.7e-12, 1.3e-7, 4.9e-2, 6.0e1", "PBEsol": "1.6e-11, 7.8e-7, 1.7e-1, 1.6e2", "RPBE": "2.6e-10, 7.3e-6, 8.6e-1, 5.5e2", "fastest_over_slowest": "1.5e2, 55, 17, 9.2"}, "exchange with a surface atom": {"prefactor": "3.5e12, 3.5e12, 3.5e12, 3.5e12 (assumed to be that for hopping in the easiest direction, so these rates may be tenfold off or more)", "r²SCAN+rVV10": "9.5e2, 7.9e4, 1.2e7, 2.0e8", "PBEsol": "4.4e2, 4.3e4, 7.9e6, 1.4e8", "RPBE": "1.1e4, 5.8e5, 5.1e7, 6.1e8", "fastest_over_slowest": "26, 14, 6.4, 4.3"}}, "routes_in_r²SCAN+rVV10": {"barrier for hopping, in the easiest direction": "Routes of this height span the whole plane. On the corrected potential one of them has 2 moves, of 2.5 and 3.0 Å, and advances by (5.5, 0.0) Å.", "barrier for exchange with a surface atom": "On the corrected potential the Si atom that is pushed out ends 3.0 Å from where the adatom was."}, "sites_and_saddles_in_r²SCAN+rVV10": {"lowest site": {"place": "a long bridge (the lattice's own site)", "nearest_neighbours_A": "1 Si at 2.39, 1 W at 2.46, 2 W at 2.59", "height_over_the_clean_slab's_outermost_atom_A": 1.43, "most_displaced_atom_of_the_slab": "Si, by 0.43 Å", "adatom's_Bader_charge_e": -0.32, "adatom's_Hirshfeld_moment_muB": 0.0, "change_in_the_work_function_eV": -0.39, "atoms_around_the_adatom_A": "W 0.00 0.00 0.00; Si -1.09 -1.54 -1.47; W 1.14 1.62 -1.47; W -1.66 1.40 -1.42; W 1.87 -1.10 -1.42; W 0.07 0.10 -3.60; W -3.71 -1.23 -1.49; W 0.08 -3.91 -1.49"}, "saddle of the hop": {"energy_over_the_lowest_site_eV": 1.438, "place": "0.2 Å from a short bridge", "nearest_neighbours_A": "1 W at 2.38, 1 W at 2.39", "height_over_the_clean_slab's_outermost_atom_A": 1.84, "most_displaced_atom_of_the_slab": "W, by 0.18 Å", "adatom's_Bader_charge_e": -0.08, "adatom's_Hirshfeld_moment_muB": 0.48, "cell's_moment_muB": 0.46, "change_in_the_work_function_eV": -0.47, "adatom's_rough_share_of_the_motion_along_the_path": 0.93, "atoms_around_the_adatom_A": "W 0.00 0.00 0.00; W 1.38 0.23 -1.93; W -1.53 0.11 -1.84; Si -0.66 -2.46 -1.82; W 0.28 2.67 -1.82; W 2.08 -2.41 -1.87; Si -2.48 2.71 -1.85"}, "saddle of the exchange": {"energy_over_the_lowest_site_eV": 0.566, "nearest_neighbours_A": "1 Si at 2.41, 1 W at 2.52, 2 W at 2.57", "height_over_the_clean_slab's_outermost_atom_A": 1.07, "most_displaced_atom_of_the_slab": "Si, by 1.44 Å, with its neighbours 2 W at 2.41, 2 W at 2.50 Å", "adatom's_Bader_charge_e": -0.17, "adatom's_Hirshfeld_moment_muB": 0.66, "cell's_moment_muB": 0.8, "change_in_the_work_function_eV": -0.14, "adatom's_rough_share_of_the_motion_along_the_path": 0.47, "atoms_around_the_adatom_A": "W 0.00 0.00 0.00; Si 1.38 1.95 -0.28; W -1.30 -1.84 -1.13; W -2.14 0.88 -1.12; W 1.55 -1.72 -1.12; W -0.22 -0.32 -3.19; W -0.23 3.67 -1.11; W 3.54 1.00 -1.11; W -1.09 2.24 -3.25; W 2.47 -0.28 -3.25"}, "end of the exchange": {"energy_over_the_lowest_site_eV": -1.98, "nearest_neighbours_A": "1 Si at 2.42, 1 W at 2.66, 1 W at 2.73, 2 W at 2.74, 2 W at 2.79, 3 W at 3.10", "height_over_the_clean_slab's_outermost_atom_A": -0.03, "most_displaced_atom_of_the_slab": "Si, by 2.33 Å, with its neighbours 1 W at 2.42, 1 W at 2.44, 2 W at 2.79 Å", "place": "in the place of the atom that it pushed out", "adatom's_Bader_charge_e": -0.02, "adatom's_Hirshfeld_moment_muB": 0.0, "change_in_the_work_function_eV": 0.04, "atoms_around_the_adatom_A": "W 0.00 0.00 0.00; Si 0.97 1.37 1.73; W -0.87 -1.23 -2.19; W 0.97 1.37 -2.16; W 0.97 -2.56 -0.04; W -2.74 0.06 -0.04; W 2.79 0.11 0.03; W -0.82 2.67 0.03; W -1.79 -2.53 -0.06; W -1.76 1.35 -2.17; W 1.86 -1.21 -2.17; W 1.96 2.77 -0.01"}, "other site 1": {"energy_over_the_lowest_site_eV": 0.443, "place": "0.3 Å from a long bridge (the lattice's own site)", "nearest_neighbours_A": "2 W at 2.41", "height_over_the_clean_slab's_outermost_atom_A": 1.71, "most_displaced_atom_of_the_slab": "Si, by 0.10 Å", "adatom's_Bader_charge_e": -0.14, "adatom's_Hirshfeld_moment_muB": 0.0, "change_in_the_work_function_eV": -0.52, "atoms_around_the_adatom_A": "W 0.00 0.00 0.00; W 0.69 1.52 -1.74; W -1.21 -1.16 -1.74; Si 1.62 -1.14 -1.61; W -2.05 1.45 -1.72; W -0.21 0.15 -3.92; W 3.44 1.46 -1.80; W -0.24 -3.73 -1.80"}}, "clean_surface": {"work_function_eV": {"r²SCAN+rVV10": 4.8, "PBEsol": 4.79, "RPBE": 4.53}, "top_layer's_d_band_centre_from_the_Fermi_level_eV": {"r²SCAN+rVV10": {"W": -0.06}}}, "free_atom": {"moment_muB": {"r²SCAN+rVV10": 6.0, "PBEsol": 6.0, "RPBE": 6.0}, "note": "Each is that method's lowest state, while the real atom has 4 unpaired electrons (by ASE's table)."}, "run_times": ["r²SCAN+rVV10 relaxation of a bulk metal in the DFT code (1 atoms): 9 s on 8 vCPUs (AMD EPYC).", "r²SCAN+rVV10 relaxation of a clean slab (64 atoms): 349 s on 16 vCPUs (AMD EPYC).", "search for sites and paths on the learned potential PET-MAD-S v1.6.0 (65 atoms): 310 s on 8 vCPUs (Intel Xeon).", "r²SCAN+rVV10 single points that steer the search in the DFT code, 6 runs (65 atoms): 199 to 511 s each on 16 vCPUs (AMD EPYC, AMD EPYC 9755, Intel Xeon, Intel Xeon 6975P-C).", "search for sites and paths on the learned potential PET-OMat-S v1.0.0, corrected to the DFT points so far, 2 runs (65 atoms): 232 to 237 s each on 8 vCPUs (AMD EPYC).", "r²SCAN+rVV10 points that settle a minimum, and its search for lower states, in the DFT code, 3 runs (65 atoms): 602 to 972 s each on 16 vCPUs (AMD EPYC, Intel Xeon, Intel Xeon 6975P-C).", "r²SCAN+rVV10 points that settle a saddle, and its search for lower states, in the DFT code, 2 runs (65 atoms): 630 to 760 s each on 16 vCPUs (Intel Xeon).", "r²SCAN+rVV10 single point of a clean slab, with the search for lower states, in the DFT code (64 atoms): 368 s on 16 vCPUs (AMD EPYC).", "r²SCAN+rVV10 states of a free atom in the DFT code (1 atoms): 31 s on 8 vCPUs (AMD EPYC).", "r²SCAN+rVV10 single points for the adatom's vibrations in the DFT code, 2 runs (65 atoms): 543 to 652 s each on 16 vCPUs (AMD EPYC, Intel Xeon).", "PBEsol relaxation of a bulk metal in the DFT code (1 atoms): 8 s on 8 vCPUs (AMD EPYC).", "PBEsol relaxation of a clean slab, 2 runs (64 atoms): 54 to 371 s each on 16 vCPUs (AMD EPYC, Intel Xeon).", "PBEsol single point of a clean slab, with the search for lower states, in the DFT code (64 atoms): 468 s on 16 vCPUs (Intel Xeon).", "PBEsol states of a free atom in the DFT code (1 atoms): 13 s on 8 vCPUs (AMD EPYC).", "PBEsol points that settle a minimum, and its search for lower states, in the DFT code (65 atoms): 327 s on 16 vCPUs (AMD EPYC).", "PBEsol points that settle a saddle, and its search for lower states, in the DFT code, 2 runs (65 atoms): 706 to 1,725 s each on 16 vCPUs (Intel Xeon).", "RPBE relaxation of a bulk metal in the DFT code (1 atoms): 7 s on 8 vCPUs (AMD EPYC).", "RPBE relaxation of a clean slab, 2 runs (64 atoms): 58 to 316 s each on 16 vCPUs (Intel Xeon).", "RPBE single point of a clean slab, with the search for lower states, in the DFT code (64 atoms): 621 s on 16 vCPUs (Intel Xeon).", "RPBE states of a free atom in the DFT code (1 atoms): 13 s on 8 vCPUs (AMD EPYC).", "RPBE points that settle a minimum, and its search for lower states, in the DFT code (65 atoms): 537 s on 16 vCPUs (Intel Xeon).", "RPBE points that settle a saddle, and its search for lower states, in the DFT code, 2 runs (65 atoms): 376 to 402 s each on 16 vCPUs (AMD EPYC, Intel Xeon)."]}